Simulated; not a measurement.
{"formula": "YTi2Ga2", "space_group": "I4/mmm", "property": "plasma frequency and Fermi velocity", "method": {"name": "r²SCAN", "program": "The DFT code and BoltzTraP2 26.3.1", "known_error": "In our tests on 28 metals, its plasma frequencies missed the measured ones by 13% in the median and were mostly too high, most of all in the magnets Fe and FeSn, at 1.7 and 2.6 times the measured."}, "notes": ["BoltzTraP2 interpolated the bands from 115 irreducible k-points. The sums over the Fermi surface are at 300 K, without spin–orbit coupling. The plasma frequency is Drude's, unscreened. All electrons are taken to have one mean free path λ, which isn't calculated. Correlations that make electrons heavier are left out.", "These are the figures of the magnetic order that is given, and can change much with that order.", "The remaining notes are on the crystal's structure and ground state.", "r²SCAN can give a metal moments that are too large, or that the real one lacks, and can choose the wrong order."], "caution": "The crystal's structure or ground state is in some doubt; see the notes after the results.", "values": {"plasma_frequency_eV": 3.25, "rms_fermi_velocity_1e5_m_per_s": 3.22, "resistivity_times_mean_free_path_1e-16_ohm_m2": 16.2, "lowest_plasma_frequency_eV": 2.71, "highest_plasma_frequency_eV": 3.49, "resistivity_times_mean_free_path_along_best_axis_1e-16_ohm_m2": 13.9, "resistivity_times_mean_free_path_along_worst_axis_1e-16_ohm_m2": 24.2}, "structure": {"cell": {"a": 4.035, "c": 12.081}, "sites": [["Y", "2a", 0, 0, 0], ["Ti", "4d", 0, 0.5, 0.25], ["Ga", "4e", 0, 0, 0.3976]], "relaxed_in": "r²SCAN", "starting_structure": "a calculated one from the Alexandria database"}, "ground_state": {"method": "r²SCAN", "program": "dft", "energy_above_hull_meV_per_atom": 63, "magnetic_order": "antiferromagnetic", "kind_of_order_is_decided_in_this_method": false}, "notes_on_the_results": {"notes": ["The plasma frequency is 3.49 eV in the ab plane and 2.71 along c, with a root mean square of 3.25. On their own k-mesh, these sums have 0.77 states per eV and atom at the Fermi level.", "The resistivity times λ is 13.9 × 10⁻¹⁶ Ω m² in the ab plane and 24.2 along c, with a harmonic mean of 16.2.", "The remaining notes are on the crystal's structure and ground state.", "The magnetic order is undecided, since the lowest states are too close to rank with confidence."]}, "run_times": {"this_property": ["r²SCAN single point with band energies, 3 runs (10 atoms, 432 k-points, spin-polarised): from 15 s (bands at 50 k-points) to 36 s (bands at 320 k-points) on 16 vCPUs (AMD EPYC), summing to 70 s.", "BoltzTraP2, band interpolation and Boltzmann transport, 2 runs (10 atoms, 16 bands): 5 s (50 irreducible k-points) and 5 s (115 irreducible k-points) on 4 vCPUs (AMD EPYC).", "Together these used 19 vCPU-minutes."]}}